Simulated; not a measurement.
{"formula": "CaV2B6", "space_group": "Immm", "property": "electric field gradients and quadrupole couplings", "method": {"name": "r²SCAN", "program": "dft", "known_error": "In our tests on 74 crystals, 83 quadrupole couplings of various elements lay typically 10% from the measured ones, and within 25% four times in five, though small ones can be far off."}, "notes": ["The gradients are for atoms at rest. Vzz is the tensor's principal value of largest size. A coupling is the size of eQVzz/h, for the isotope's tabulated quadrupole moment Q (Stone, IAEA, INDC(NDS)-0833, 2021). A site's number counts its element's sites in the structure's order."], "caution": "Some of these results are doubtful; see the notes after them.", "values": {"sites": {"Ca": {"Vzz_1e21_V_per_m2": -1.69, "asymmetry": 0.18, "isotope": "43Ca", "quadrupole_coupling_size_MHz": 1.66, "highest_NQR_line_MHz": 0.355}, "V": {"Vzz_1e21_V_per_m2": 1.63, "asymmetry": 0.86, "isotope": "51V", "quadrupole_coupling_size_MHz": 2.05, "highest_NQR_line_MHz": 0.403}, "B1": {"Vzz_1e21_V_per_m2": 0.4, "asymmetry": 0.81, "Vzz_axis": "along b (towards a neighbouring B)", "isotope": "11B", "quadrupole_coupling_size_MHz": 0.396, "highest_NQR_line_MHz": 0.219}, "B2": {"Vzz_1e21_V_per_m2": 0.99, "asymmetry": 0.71, "Vzz_axis": "at 72° to its shortest bond (to B)", "isotope": "11B", "quadrupole_coupling_size_MHz": 0.972, "highest_NQR_line_MHz": 0.525}}}, "structure": {"cell": {"a": 3.088, "b": 6.795, "c": 8.278}, "sites": [["Ca", "2a", 0, 0, 0], ["V", "4j", 0.5, 0, 0.3428], ["B", "4h", 0, 0.1342, 0.5], ["B", "8l", 0, 0.2331, 0.3008]], "relaxed_in": "r²SCAN", "starting_structure": "a calculated one from the Alexandria database"}, "ground_state": {"method": "r²SCAN", "program": "dft", "energy_above_hull_meV_per_atom": 52, "magnetic_order": "none"}, "notes_on_the_results": {"notes": ["By Löwdin's projections, B1's p orbital along the axis of Vzz holds 0.82 electrons, and the two across it 0.89 each on average; B2's p orbital along the axis of Vzz holds 0.82 electrons, and the two across it 0.90 each on average. These counts move charge from anions to cations, so they compare only between sites with like neighbours, and to about 0.03 electron. In our tests an imbalance of under 0.2 electron followed the gradient poorly.", "At Ca and V, a coarser mesh of k-points may change the gradient by up to a quarter, or by 0.04 × 10²¹ V/m² where it is small.", "Where the asymmetry is near 1, Vzz's sign and axis say little."]}, "run_times": {"this_property": ["r²SCAN single point with electric field gradients, 2 runs (9 atoms): 9 s (2,304 k-points) and 12 s (5,184 k-points) on 16 vCPUs (AMD EPYC).", "r²SCAN single point (9 atoms, 1,152 k-points): 15 s on 4 vCPUs (AMD EPYC).", "Together these used 6.6 vCPU-minutes."]}}